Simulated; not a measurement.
{"formula": "LaBiO4", "space_group": "P2_1/c", "property": "electronic permittivity and Born charges", "method": {"name": "HSE06 perturbation theory, with the ions held, on the structure from r²SCAN", "program": "dft", "known_error": "In our tests of HSE06 on 19 crystals without moments, the electronic permittivity was typically 2% from the measured one, and at worst 35% too low."}, "notes": ["The indices and the reflectance, at normal incidence, hold well below the gap and above the vibrations, and the polarisability is by Clausius and Mossotti's relation. A single permittivity is a mean over directions, and the single index and the reflectance follow from the mean electronic permittivity. The principal indices are listed lowest first, and the birefringence is their spread.", "Tensors have x along a and y in the plane of a and b, and a Born tensor is that of the atom at its site's listed position, with a row for each direction of the field. An element's sites are numbered in the structure's order.", "The structure's stability wasn't tested in HSE06.", "The values leave out spin–orbit coupling.", "The remaining notes are on the crystal's structure and ground state.", "The gap in r²SCAN is typically 20 to 30% too narrow, by our tests."], "caution": "Some of these results are doubtful; see the notes after them.", "structure": {"cell": {"a": 7.945, "b": 5.706, "c": 8.001, "beta": 99.07}, "sites": [["La", "4e", 0.1429, 0.2323, 0.3959], ["Bi", "4e", 0.3375, 0.7304, 0.191], ["O", "4e", 0.1169, 0.5146, 0.1681], ["O", "4e", 0.1631, 0.5036, 0.626], ["O", "4e", 0.3283, 0.6259, 0.9365], ["O", "4e", 0.4305, 0.0958, 0.8063]], "relaxed_in": "r²SCAN", "starting_structure": "a calculated one from the Alexandria database"}, "values": {"electronic_permittivity": 4.88, "refractive_index": 2.21, "principal_refractive_indices": [2.174, 2.206, 2.249], "birefringence": 0.075, "reflectance_below_the_gap": 0.142, "electronic_polarisability_Å3_per_formula_unit": 12.1, "electronic_permittivity_tensor": [[4.78, 0, 0.12], [0, 4.87, 0], [0.12, 0, 5.01]], "born_charges_e": [{"site": "La", "mean": 4.3, "tensor": [[4.21, 0.36, -0.07], [-0.03, 4.56, 0.11], [-0.07, -0.04, 4.14]]}, {"site": "Bi", "mean": 5.18, "tensor": [[4.72, -0.5, 0.05], [0.56, 5.2, -0.35], [-0.01, 0.89, 5.64]]}, {"site": "O1", "mean": -2.55, "tensor": [[-2.96, 0.11, -0.22], [0, -2.46, 0.36], [-0.07, 0.28, -2.22]]}, {"site": "O2", "mean": -2.39, "tensor": [[-1.95, -0.33, -0.09], [-0.31, -2.61, -0.45], [-0.13, -0.44, -2.61]]}, {"site": "O3", "mean": -2.33, "tensor": [[-1.49, -0.44, 0.32], [-0.39, -2.08, -0.19], [0.25, 0.01, -3.42]]}, {"site": "O4", "mean": -2.22, "tensor": [[-2.53, -0.75, 0.01], [-0.62, -2.6, -0.46], [0.03, -0.46, -1.52]]}]}, "ground_state": {"method": "r²SCAN", "program": "dft", "energy_above_hull_meV_per_atom": 0, "magnetic_order": "none"}, "notes_on_the_results": {"notes": ["Where the gap without exact exchange is narrow or closed, as it is here, HSE06's electronic permittivity can be far off. In our test on PbS, as HSE06 relaxed it, it was 24% too low."]}, "run_times": {"this_property": ["HSE06 single point (24 atoms, 24 k-points): 29 s on 16 vCPUs (AMD EPYC).", "HSE06 DFPT permittivity and Born charges with their ground state (24 atoms, 24 k-points, further k-points of its own for the field's response): 2.7 min on 32 vCPUs (AMD EPYC).", "Together these used 95 vCPU-minutes."]}}